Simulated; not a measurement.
{"formula": "Sc3Mg3PdPt2", "space_group": "P-62m", "property": "orbital make-up of the electronic states", "method": {"name": "r²SCAN, with Löwdin's projections of the states", "program": "our DFT code", "known_error": "In our tests on 61 crystals, our DFT code and VASP agreed within 0.05 eV on a centre and 1 point on a share nine times in ten, but another choice of orbitals often changes a share by 10 to 60% of itself, and typically moves a centre by 0.1 eV, or by 0.3 for an early metal's d and 0.7 for a metal's p."}, "notes": ["Our DFT code projects the states on free atoms' orbitals, made orthogonal by Löwdin's method, and our own script averages over energy, so counts and shares are approximate.", "A shell's centre is the mean energy of the middle 80% of its filled states, over all its element's atoms, and its marks are the means around their 10% and 90% points. Its count includes its share of the bonds, so a formally empty shell has one too.", "Energies are from the Fermi level, and states are counted down to −12 eV, or −17 for Sc 3d. A shell may have gaps between its marks, so its centre is a mean and needn't be a level. Weight in a distant band can pull a mark far out, and the centre too.", "Densities of states are of both spins, and are converged to about 5%, except beside narrow peaks and in dips. Those at the Fermi level are averaged over about 0.1 eV, so beside a steep edge they take in its tail.", "The rest of the states lies in shells that aren't named, such as most elements' outer s, or in no orbital, as between the atoms. Most metals' empty p shells aren't projected on, so their neighbours' counts and shares take in part of that weight.", "The d shell of Sc is wide enough to take in part of the neighbours' states, so its weight in the filled states and at the Fermi level can be too high.", "These states are calculated without spin–orbit coupling, which would split Pt 5d."], "values": {"filled_shells": {"Sc 3d": {"electrons_per_atom": 1.8, "centre_eV": -2.17, "lower_mark_eV": -4.4, "upper_mark_eV": -0.1}, "Pd 4d": {"electrons_per_atom": 9.6, "centre_eV": -3.68, "lower_mark_eV": -4.4, "upper_mark_eV": -3.1}, "Pt 5d": {"electrons_per_atom": 9.2, "centre_eV": -3.67, "lower_mark_eV": -4.4, "upper_mark_eV": -2.8}}, "states_at_the_fermi_level_per_eV_per_atom": 0.91, "mean_states_per_eV_per_atom_in_ranges_from_the_fermi_level": {"−1.5 to 0 eV": 0.41, "−0.3 to 0 eV": 0.64, "0 to 0.3 eV": 0.85, "0 to 1.5 eV": 0.74}, "shares_at_the_fermi_level_percent": {"Sc 3d": 58, "Pt 5d": 4, "Pd 4d": 2, "the rest": 36}, "states_at_the_fermi_level_per_eV_per_atom_of_its_element": {"Sc 3d": 1.59, "Pd 4d": 0.13, "Pt 5d": 0.17}}, "structure": {"cell": {"a": 7.185, "c": 3.806}, "sites": [["Sc", "3f", 0.4131, 0, 0], ["Mg", "3g", 0.747, 0, 0.5], ["Pd", "1a", 0, 0, 0], ["Pt", "2d", "1/3", "2/3", 0.5]], "relaxed_in": "r²SCAN", "starting_structure": "a calculated one from the Open Quantum Materials Database"}, "ground_state": {"method": "r²SCAN", "program": "our DFT code", "energy_above_hull_meV_per_atom": 14, "magnetic_order": "none"}, "notes_on_the_results": {"notes": ["Within 1.5 eV of the Fermi level the density of states, per eV and atom and averaged over about 0.1 eV, is highest (1.57) at the upper end of that range. Within 1.5 eV of the Fermi level it is lowest (0.23) at −0.90 eV."]}, "run_times": {"this_property": ["Our DFT code, r²SCAN single point with density of states (9 atoms, 324 k-points, 2,057-point k-mesh for the density of states): 26 s on 16 vCPUs (AMD EPYC)."]}}